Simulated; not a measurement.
{"formula": "ZrTa2C2", "space_group": "Immm", "property": "plasma frequency and Fermi velocity", "method": {"name": "r²SCAN", "program": "The DFT code and BoltzTraP2 26.3.1", "known_error": "In our tests on 28 metals, its plasma frequencies missed the measured ones by 13% in the median and were mostly too high, most of all in the magnets Fe and FeSn, at 1.7 and 2.6 times the measured."}, "notes": ["BoltzTraP2 interpolated the bands from 1178 irreducible k-points. The sums over the Fermi surface are at 300 K, without spin–orbit coupling. The plasma frequency is Drude's, unscreened. All electrons are taken to have one mean free path λ, which isn't calculated. Correlations that make electrons heavier are left out."], "structure": {"cell": {"a": 3.236, "b": 4.339, "c": 9.937}, "sites": [["Zr", "2a", 0, 0, 0], ["Ta", "4i", 0, 0, 0.3154], ["C", "4j", 0.5, 0, 0.1694]], "relaxed_in": "r²SCAN", "starting_structure": "a calculated one from the Alexandria database"}, "values": {"plasma_frequency_eV": 4.39, "rms_fermi_velocity_1e5_m_per_s": 5.91, "resistivity_times_mean_free_path_1e-16_ohm_m2": 15.8, "lowest_plasma_frequency_eV": 3.1, "highest_plasma_frequency_eV": 5.23, "resistivity_times_mean_free_path_along_best_axis_1e-16_ohm_m2": 12.4, "resistivity_times_mean_free_path_along_worst_axis_1e-16_ohm_m2": 27.5}, "ground_state": {"method": "r²SCAN", "program": "dft", "energy_above_hull_meV_per_atom": 50, "magnetic_order": "none"}, "notes_on_the_results": {"notes": ["The plasma frequency is 5.23 eV along a, 4.55 along b and 3.10 along c, with a root mean square of 4.39.", "The resistivity times λ is 12.4 × 10⁻¹⁶ Ω m² along a, 13.7 along b and 27.5 along c, with a harmonic mean of 15.8."]}, "run_times": {"this_property": ["r²SCAN single point with band energies, 4 runs (5 atoms, 576 k-points): from 10 s (bands at 192 k-points) to 21 s (bands at 454 k-points) on 4 vCPUs, summing to 60 s.", "r²SCAN single point with band energies (5 atoms, 576 k-points, bands at 1,178 k-points): 8 s on 16 vCPUs (AMD EPYC).", "BoltzTraP2, band interpolation and Boltzmann transport, 3 runs (5 atoms, 3 bands): from 9 s (192 irreducible k-points) to 10 s (1,178 irreducible k-points) on 4 vCPUs (Intel Xeon), summing to 28 s.", "Together these used 8.0 vCPU-minutes."]}}